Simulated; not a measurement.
{"formula": "RaCoF6", "space_group": "C2/m", "property": "refractive index and optical absorption", "method": {"name": "r²SCAN+U by independent particles, moved to HSE06's gap, without excitons, local fields, phonons or spin–orbit coupling", "program": "dft", "known_error": "We have no test on magnets, and in our tests on 54 other crystals with direct gaps over 1.2 eV, it missed the refractive index measured below the gap by 3% on average."}, "notes": ["In a magnet one shift for all transitions is crude, and those within an ion's own shell, which colour many such crystals, are missing.", "The onsets share the error of HSE06's gap. In our tests on 44 magnetic insulators of 3d metals, HSE06 missed the measured gap, mostly an edge of absorption, by 0.7 eV on average, and was usually too wide.", "The remaining notes are on the crystal's structure and ground state.", "Nearly all the compounds of Ra from which the hull is built are copies of like elements' compounds, so a missing competing phase is likelier than usual.", "In our tests on five chlorides and bromides, the gap in r²SCAN with a U was up to 1.5 eV too narrow. We have tested no fluoride, whose gap may be several eV too narrow.", "r²SCAN+U can choose the wrong magnetic order, or give one to a crystal that really has none.", "With a U, an order of the d orbitals can distort a crystal far more than it really does."], "values": {"refractive_index_at_long_wavelengths": 1.7, "electronic_permittivity": 2.89, "refractive_index_at_589_nm": 1.74, "refractive_index_at_589_nm_by_polarisation": {"at 34° from a": 1.72, "along b": 1.74, "at 47° from c": 1.75}, "birefringence_at_long_wavelengths": 0.024, "birefringence_at_589_nm": 0.027, "abbe_number": 25, "onset_of_direct_absorption_at_1_per_μm_eV": 4.2, "onset_above_band_gap_eV": 0.39, "onset_of_direct_absorption_at_10_per_μm_eV": 4.8, "direct_absorption_at_589_nm_per_μm": 0, "efficiency_of_an_ideal_solar_cell_0.5_μm_thick_by_direct_absorption_percent": 0.0}, "structure": {"cell": {"a": 6.458, "b": 7.472, "c": 4.878, "beta": 102.74}, "sites": [["Ra", "2a", 0, 0, 0], ["Co", "2d", 0, 0.5, 0.5], ["F", "4i", 0.2403, 0, 0.5755], ["F", "8j", 0.0922, 0.3328, 0.7593]], "relaxed_in": "r²SCAN+U (U = 2.3 eV on Co)", "starting_structure": "a guess, made by putting other elements into another crystal's structure, with its cell estimated from like compounds, by learned potentials and a fit to DFT's volumes"}, "ground_state": {"method": "r²SCAN+U", "program": "dft", "energy_above_hull_meV_per_atom": 0, "magnetic_order": "antiferromagnetic"}, "notes_on_the_results": {"notes": ["Every transition is moved up by 1.60 eV, which makes the least direct gap 3.82 eV, as in HSE06. That is also its band gap.", "The transition across r²SCAN+U's least direct gap is forbidden or nearly so: its Kane energy 2|p|²/m is under 0.01 eV. No transition at that point up to 3.0 eV higher has a mean Kane energy of 1 eV.", "Direct absorption that is under 1 per μm, but can still matter in a thick piece, begins at the least direct gap of 3.82 eV.", "Some polarisation reaches 1 per μm at 4.18 eV, and at 4.36 eV all of them do, a spread of 0.18 eV. The first polarisation lies along b and the last at 28° from c, 90° apart.", "Up to 11 eV, the mean ε₂, smoothed by 0.1 eV, has peaks of 2.8 at 5.6 eV, 4.9 at 7.2 eV and 4.2 at 8.0 eV.", "The remaining notes are on the crystal's structure and ground state.", "The crystal's structure is within 0.1 Å of space group R-3m.", "The crystal's relaxation began in space group R-3m with 8 atoms in the primitive cell, and didn't keep that symmetry."]}, "run_times": {"this_property": ["HSE06 single point with band energies (16 atoms, 36 k-points, bands at 4 k-points, spin-polarised): 93 s on 32 vCPUs (Intel Xeon).", "r²SCAN+U single point with independent-particle optics, 2 runs (16 atoms, 192 k-points, spin-polarised): 48 s (1 k-point for the optics, 44 empty bands) and 15 min (70 empty bands, k·p interpolation between the k-points) on 16 vCPUs (Intel Xeon).", "Together these used 4.9 vCPU-hours."]}}